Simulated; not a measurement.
{"formula": "Tl6SI4", "space_group": "P4/mnc", "property": "relaxed structure and ground state", "method": {"name": "PBEsol", "program": "VASP 6.6.1", "in_general": "The crystal is relaxed with density functional theory in VASP, a plane-wave PAW code, using PBEsol, a GGA functional, with spin. DFT starts from a learned potential's guess (PET-MAD or PET-OMat) where that lies near the starting structure, and from the starting structure too where the guess goes far. A few collinear magnetic orders are tried wherever a moment survives, and the relaxation keeps the starting symmetry unless such an order lowers it. All this is at 0 K, for perfectly ordered crystals, without zero-point energy, spin–orbit coupling, a Hubbard U or long-range dispersion forces. VASP gives the energies, forces and stresses, and our own optimiser moves the atoms and the cell, with the stress corrected for the finite cutoff.", "caveats": ["Spin–orbit coupling, which is left out, may narrow this gap. In our tests on 202 insulators with thallium, pooled over methods from PBE and r²SCAN to hybrids and G₀W₀, it took 0.15 eV off the gap in the median, and up to 1.0."]}, "values": {"volume_Å3_per_atom": 35.63, "density_g_per_cm3": 7.48, "formation_energy_eV_per_atom": -0.52, "band_gap_eV": 1.34, "least_direct_gap_eV": 1.34, "magnetic_order": "none"}, "structure": {"cell": {"a": 9.054, "c": 9.564}, "sites": [["Tl", "4e", 0, 0, 0.3002], ["Tl", "8h", 0.1042, 0.3099, 0], ["S", "2a", 0, 0, 0], ["I", "8g", 0.1646, 0.6646, 0.25]], "relaxed_in": "PBEsol", "starting_structure": "a measured one from the Crystallography Open Database", "before_relaxation": {"space_group": "P4/mnc", "cell": {"a": 9.176, "c": 9.588}, "sites": [["Tl", "4e", 0, 0, 0.2984], ["Tl", "8h", 0.1076, 0.3101, 0], ["S", "2a", 0, 0, 0], ["I", "8g", 0.1623, 0.6623, 0.25]]}}, "measured": ["Measured at an unlisted temperature: a = 9.176 Å and c = 9.588 Å (Nguyen et al., Chemistry of Materials, 2013; COD 4001792). The relaxed volume is 2.9% smaller. In the measured cell, the relaxed fractional coordinates put every atom within 0.04 Å of its measured place."], "notes_on_the_results": {"notes": ["Relaxed Tl₆SI₄: space group P4/mnc, 22 atoms in the primitive cell, 35.63 Å³ per atom, 7.48 g/cm³", "Neighbours: Tl1 has 1 S at 2.87 Å and 4 I at 3.42 Å. Tl2 has 1 S at 2.96 Å, 6 I (2 at 3.42, 2 at 3.44 and 2 at 4.04 Å) and 1 Tl at 3.93 Å. S has 6 Tl (2 at 2.87 and 4 at 2.96 Å). I has 8 Tl (4 at 3.42, 2 at 3.44 and 2 at 4.04 Å). The shortest Tl–Tl distance is 3.82 Å.", "Formation energy: −0.520 eV per atom, from hcp Tl (space group P6_3/mmc), orthorhombic S₈ (space group Fddd) and solid I₂ (space group Cmce).", "Magnetism: no moments survive from a start with parallel spins.", "Band gap (PBEsol): 1.34 eV, direct, at Γ. Spin–orbit coupling, which is left out, may narrow this gap. In our tests on 202 insulators with thallium, pooled over methods from PBE and r²SCAN to hybrids and G₀W₀, it took 0.15 eV off the gap in the median, and up to 1.0."]}, "run_times": {"this_calculation": ["VASP, PBEsol single point (22 atoms, 8 k-points, spin-polarised, light settings): 84 s on 32 vCPUs (AMD EPYC).", "The learned potential PET-OMat, finite-difference Hessian to precondition DFT's relaxation, 2 runs (22 atoms): 10 to 12 s each on 4 vCPUs (AMD EPYC).", "VASP, PBEsol relaxation, 2 runs (22 atoms): 7.1 min (8 k-points, 5 steps) and 8.6 min (36 k-points, 3 steps) on 32 vCPUs (AMD EPYC).", "VASP, PBEsol single point with band energies (22 atoms, 3×3×3 k-mesh, bands at 57 k-points): 8.1 min on 32 vCPUs (AMD EPYC).", "Together these used 14 vCPU-hours."]}}